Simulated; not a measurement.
{"formula": "Rb3SeF", "space_group": "Pm-3m", "property": "band gap", "method": {"name": "HSE06, without phonons or spin–orbit coupling, but for the values that name the coupling", "program": "dft", "known_error": "In our tests on 150 semiconductors to which it gave 1 to 4 eV, HSE06 missed the measured gap by 0.3 eV on average, and was up to about 1 eV too narrow in ionic ones."}, "notes": ["The change that spin–orbit coupling makes to the gap is from HSE06 made self-consistent with it.", "In our tests on 16 gaps under 4 eV, HSE06 with the coupling was 0.2 eV narrower than measured on average, and it can be 1 eV narrower in an ionic crystal."], "values": {"band_gap_eV": 3.03, "gap_type": "direct", "valence_top_at": "Γ", "conduction_bottom_at": "Γ", "least_direct_gap_eV": 3.03, "band_gap_with_spin_orbit_eV": 2.91, "least_direct_gap_with_spin_orbit_eV": 2.91}, "structure": {"cell": {"a": 5.325}, "sites": [["Rb", "3c", 0, 0.5, 0.5], ["Se", "1a", 0, 0, 0], ["F", "1b", 0.5, 0.5, 0.5]], "relaxed_in": "r²SCAN+rVV10", "starting_structure": "a calculated one from the Alexandria database"}, "ground_state": {"method": "r²SCAN+rVV10", "program": "dft", "energy_above_hull_meV_per_atom": 0, "band_gap_eV": 2.65, "magnetic_order": "none"}, "run_times": {"this_property": ["HSE06 single point with band energies (5 atoms, 54 k-points, bands at 3 k-points): 9 s on 16 vCPUs (AMD EPYC).", "r²SCAN+SOC single point with band energies (5 atoms, 54 k-points, with a search for the band edges over many further k-points): 3 s on 16 vCPUs (AMD EPYC).", "HSE06+SOC single point (5 atoms, 54 k-points): 51 s on 16 vCPUs (Intel Xeon).", "r²SCAN single point, 2 runs (5 atoms): 4 s (54 k-points) and 5 s (256 k-points) on 4 vCPUs (Intel Xeon).", "r²SCAN single point with band energies, 2 runs (5 atoms, 54 k-points): 5 s (bands at 2 k-points) and 14 s (bands at 36 k-points) on 4 vCPUs (Intel Xeon).", "Together these used 19 vCPU-minutes."]}}